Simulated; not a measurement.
{"material": "amorphous Ga₀.₆P₀.₄O₁.₉ on GaN", "family": "amorphous insulators on GaN and silicon carbide", "design": {"channel": "GaN", "host": "Ga", "guest": "P", "share": 0.4, "nitrogen": 0}, "what": "one periodic stack of amorphous Ga₀.₆P₀.₄O₁.₉ and GaN(0001), with two interfaces", "formula": "Ga145H18N120O89P17", "method": "Quenched from the melt with the learned potential PET-MAD, and partly relaxed in r²SCAN with the channel's inner planes held. The barriers use this stack's line-up, HSE06 edges for the channel, and dielectric-dependent PBE0 edges for the vibrating glass. The channel is two mirrored halves, whose backs are capped with hydrogen and face each other across a gap.", "check_against_measurements": {"summary": "Barriers for holes were compared with 18 photoemission values from three groups, mostly of simple oxides on GaN. A change of insulator within one group's values was 0.63 eV off, against 1.03 eV for predicting no change, but among the metal oxides alone it was hardly better than predicting no change. Barriers for electrons failed the same check (1.6 eV off, no better than no change), and oxynitrides, the interface's own dipole and the other properties are unchecked.", "properties": {"barrier for holes": {"bar": "missed, with an error in a change of 0.63 eV, where 0.5 was allowed and predicting no change gives 1.03", "least_change_taken_as_resolved": "0.65 eV"}}, "failed": {"barrier for electrons": "an error in a change of 1.63 eV, against a bar of 0.50 and 1.60 for predicting no change"}}, "known_limit": "Against 12 measured cases on GaN and SiC, ten of this method's conduction edges were within about 0.8 eV, as often high as low. MgO's was about 3 eV too low, and that of an oxide of Al and Ti 1.5 eV too high. So a change in the barrier for electrons between insulators was no better than predicting none.", "caveats": ["By our own rule, a cell is partly crystallised if its cations' strongest Bragg peak is over half a perfect crystal's. Glassy ones have 0.15 to 0.4 of it, and some lie between.", "The hybrid's gaps of these glasses can miss those of real films by about 2 eV either way. Silica's is 9.9 eV against a measured 8.9 (Afanas'ev and Stesmans, 2000), and MgO's barriers on GaN are 2.3 eV for holes and 0.1 for electrons, against a measured 1.2 and 2.8 (Supardan and colleagues, 2019)."], "against_photoemission": "This very pair wasn't compared. In the check's Ga₂O₃ on GaN, the insulator's conduction edge over the channel's valence edge is 0.38 eV below one group's measured value, and the barrier for holes is within 0.1 eV of one group's measured value. This design may miss by another amount.", "quench_ps": 13.8, "partly_crystallised": false, "strongest_bragg_peak_of_the_cations": 0.195, "barriers_ev": {"electrons": 2.367, "holes": 1.713}, "r2scan_gap_at_one_k_point_ev": 1.905, "largest_force_left_ev_angstrom": 0.16, "structure_from_learned_potential": {"lattice_angstrom": [[9.567, 5.524, 0.0], [-9.567, 5.524, 0.0], [0.0, 0.0, 48.107]], "sites_fractional": [["Ga", 0.0012, 0.5017, 0.5805], ["Ga", 0.1684, 0.8355, 0.581], ["Ga", 0.9993, 0.0062, 0.5857], ["Ga", 0.1683, 0.3374, 0.5805], ["Ga", 0.3331, 0.6686, 0.5826], ["Ga", 0.3398, 0.1686, 0.583], ["Ga", 0.4983, 0.502, 0.583], ["Ga", 0.6657, 0.833, 0.5837], ["Ga", 0.499, 0.9966, 0.5828], ["Ga", 0.6619, 0.3354, 0.5802], ["Ga", 0.8341, 0.6656, 0.5832], ["Ga", 0.8284, 0.1708, 0.5847], ["N", 0.1675, 0.6686, 0.5688], ["N", 0.3347, 0.0007, 0.5691], ["N", 0.1697, 0.1675, 0.5709], ["N", 0.3324, 0.5037, 0.5687], ["N", 0.5004, 0.8299, 0.569], ["N", 0.4969, 0.3362, 0.5684], ["N", 0.6695, 0.6672, 0.5703], ["N", 0.8318, 0.0045, 0.5714], ["N", 0.6648, 0.1682, 0.57], ["N", 0.8327, 0.5003, 0.569], ["N", 0.9997, 0.8383, 0.5715], ["N", 0.9965, 0.3319, 0.5694], ["Ga", 0.1677, 0.667, 0.5285], ["Ga", 0.3343, 0.0006, 0.5289], ["Ga", 0.1672, 0.1661, 0.5297], ["Ga", 0.3338, 0.5011, 0.5287], ["Ga", 0.5002, 0.8325, 0.529], ["Ga", 0.4989, 0.3337, 0.5285], ["Ga", 0.6668, 0.6666, 0.5296], ["Ga", 0.833, 0.0007, 0.5302], ["Ga", 0.6668, 0.1664, 0.5293], ["Ga", 0.8331, 0.5003, 0.5286], ["Ga", 0.9996, 0.8345, 0.5298], ["Ga", 0.9988, 0.3324, 0.5289], ["N", 0.0, 0.5, 0.5159], ["N", 0.1667, 0.8333, 0.5159], ["N", 0.0, 0.0, 0.5159], ["N", 0.1667, 0.3333, 0.5159], ["N", 0.3333, 0.6667, 0.5159], ["N", 0.3333, 0.1667, 0.5159], ["N", 0.5, 0.5, 0.5159], ["N", 0.6667, 0.8333, 0.5159], ["N", 0.5, 0.0, 0.5159], ["N", 0.6667, 0.3333, 0.5159], ["N", 0.8333, 0.6667, 0.5159], ["N", 0.8333, 0.1667, 0.5159], ["Ga", 0.0, 0.5, 0.4753], ["Ga", 0.1667, 0.8333, 0.4753], ["Ga", 0.0, 0.0, 0.4753], ["Ga", 0.1667, 0.3333, 0.4753], ["Ga", 0.3333, 0.6667, 0.4753], ["Ga", 0.3333, 0.1667, 0.4753], ["Ga", 0.5, 0.5, 0.4753], ["Ga", 0.6667, 0.8333, 0.4753], ["Ga", 0.5, 0.0, 0.4753], ["Ga", 0.6667, 0.3333, 0.4753], ["Ga", 0.8333, 0.6667, 0.4753], ["Ga", 0.8333, 0.1667, 0.4753], ["N", 0.1667, 0.6667, 0.462], ["N", 0.3333, 1.0, 0.462], ["N", 0.1667, 0.1667, 0.462], ["N", 0.3333, 0.5, 0.462], ["N", 0.5, 0.8333, 0.462], ["N", 0.5, 0.3333, 0.462], ["N", 0.6667, 0.6667, 0.462], ["N", 0.8333, 1.0, 0.462], ["N", 0.6667, 0.1667, 0.462], ["N", 0.8333, 0.5, 0.462], ["N", 0.0, 0.8333, 0.462], ["N", 1.0, 0.3333, 0.462], ["Ga", 0.1667, 0.6667, 0.4213], ["Ga", 0.3333, 1.0, 0.4213], ["Ga", 0.1667, 0.1667, 0.4213], ["Ga", 0.3333, 0.5, 0.4213], ["Ga", 0.5, 0.8333, 0.4213], ["Ga", 0.5, 0.3333, 0.4213], ["Ga", 0.6667, 0.6667, 0.4213], ["Ga", 0.8333, 1.0, 0.4213], ["Ga", 0.6667, 0.1667, 0.4213], ["Ga", 0.8333, 0.5, 0.4213], ["Ga", 0.0, 0.8333, 0.4213], ["Ga", 1.0, 0.3333, 0.4213], ["N", 0.0, 0.5, 0.408], ["N", 0.1667, 0.8333, 0.408], ["N", 0.0, 0.0, 0.408], ["N", 0.1667, 0.3333, 0.408], ["N", 0.3333, 0.6667, 0.408], ["N", 0.3333, 0.1667, 0.408], ["N", 0.5, 0.5, 0.408], ["N", 0.6667, 0.8333, 0.408], ["N", 0.5, 0.0, 0.408], ["N", 0.6667, 0.3333, 0.408], ["N", 0.8333, 0.6667, 0.408], ["N", 0.8333, 0.1667, 0.408], ["Ga", 0.0, 0.5, 0.3673], ["Ga", 0.1667, 0.8333, 0.3673], ["Ga", 0.0, 0.0, 0.3673], ["Ga", 0.1667, 0.3333, 0.3673], ["Ga", 0.3333, 0.6667, 0.3673], ["Ga", 0.3333, 0.1667, 0.3673], ["Ga", 0.5, 0.5, 0.3673], ["Ga", 0.6667, 0.8333, 0.3673], ["Ga", 0.5, 0.0, 0.3673], ["Ga", 0.6667, 0.3333, 0.3673], ["Ga", 0.8333, 0.6667, 0.3673], ["Ga", 0.8333, 0.1667, 0.3673], ["N", 0.1667, 0.6667, 0.354], ["N", 0.3333, 1.0, 0.354], ["N", 0.1667, 0.1667, 0.354], ["N", 0.3333, 0.5, 0.354], ["N", 0.5, 0.8333, 0.354], ["N", 0.5, 0.3333, 0.354], ["N", 0.6667, 0.6667, 0.354], ["N", 0.8333, 1.0, 0.354], ["N", 0.6667, 0.1667, 0.354], ["N", 0.8333, 0.5, 0.354], ["N", 0.0, 0.8333, 0.354], ["N", 1.0, 0.3333, 0.354], ["H", 0.3333, 1.0, 0.3328], ["H", 0.1667, 0.1667, 0.3328], ["H", 0.3333, 0.5, 0.3328], ["H", 0.5, 0.8333, 0.3328], ["H", 0.6667, 0.6667, 0.3328], ["H", 0.6667, 0.1667, 0.3328], ["H", 0.8333, 0.5, 0.3328], ["H", 0.0, 0.8333, 0.3328], ["H", 1.0, 0.3333, 0.3328], ["Ga", 0.9972, 0.4927, 0.0002], ["Ga", 0.1718, 0.8337, 0.0006], ["Ga", 0.0112, 0.9987, 0.9973], ["Ga", 0.1706, 0.3303, 0.0005], ["Ga", 0.3292, 0.6578, 0.0014], ["Ga", 0.3391, 0.1671, 0.9985], ["Ga", 0.4994, 0.4959, 0.0004], ["Ga", 0.666, 0.833, 0.0051], ["Ga", 0.501, 0.9967, 0.9981], ["Ga", 0.6735, 0.3417, 0.9966], ["Ga", 0.8406, 0.6677, 0.9996], ["Ga", 0.8392, 0.1778, 0.0029], ["N", 0.1634, 0.6621, 0.0135], ["N", 0.3386, 0.0012, 0.013], ["N", 0.1706, 0.1636, 0.0131], ["N", 0.3343, 0.4966, 0.0146], ["N", 0.4985, 0.8289, 0.0141], ["N", 0.5049, 0.3317, 0.0131], ["N", 0.6709, 0.6677, 0.0122], ["N", 0.8381, 0.0034, 0.0099], ["N", 0.6676, 0.1691, 0.011], ["N", 0.8334, 0.5013, 0.014], ["N", 0.0038, 0.834, 0.0134], ["N", 0.0069, 0.3319, 0.015], ["Ga", 0.1655, 0.6659, 0.054], ["Ga", 0.334, 0.0009, 0.0535], ["Ga", 0.1679, 0.1664, 0.0534], ["Ga", 0.3333, 0.4993, 0.0544], ["Ga", 0.4983, 0.8329, 0.0546], ["Ga", 0.5007, 0.3323, 0.0533], ["Ga", 0.6672, 0.6648, 0.0541], ["Ga", 0.8361, 0.0014, 0.054], ["Ga", 0.6654, 0.1677, 0.0532], ["Ga", 0.8327, 0.4996, 0.0538], ["Ga", 0.0007, 0.8334, 0.0537], ["Ga", 0.0021, 0.3345, 0.0549], ["N", 0.0, 0.5, 0.0673], ["N", 0.1667, 0.8333, 0.0673], ["N", 0.0, 0.0, 0.0673], ["N", 0.1667, 0.3333, 0.0673], ["N", 0.3333, 0.6667, 0.0673], ["N", 0.3333, 0.1667, 0.0673], ["N", 0.5, 0.5, 0.0673], ["N", 0.6667, 0.8333, 0.0673], ["N", 0.5, 0.0, 0.0673], ["N", 0.6667, 0.3333, 0.0673], ["N", 0.8333, 0.6667, 0.0673], ["N", 0.8333, 0.1667, 0.0673], ["Ga", 0.0, 0.5, 0.108], ["Ga", 0.1667, 0.8333, 0.108], ["Ga", 0.0, 0.0, 0.108], ["Ga", 0.1667, 0.3333, 0.108], ["Ga", 0.3333, 0.6667, 0.108], ["Ga", 0.3333, 0.1667, 0.108], ["Ga", 0.5, 0.5, 0.108], ["Ga", 0.6667, 0.8333, 0.108], ["Ga", 0.5, 0.0, 0.108], ["Ga", 0.6667, 0.3333, 0.108], ["Ga", 0.8333, 0.6667, 0.108], ["Ga", 0.8333, 0.1667, 0.108], ["N", 0.1667, 0.6667, 0.1213], ["N", 0.3333, 1.0, 0.1213], ["N", 0.1667, 0.1667, 0.1213], ["N", 0.3333, 0.5, 0.1213], ["N", 0.5, 0.8333, 0.1213], ["N", 0.5, 0.3333, 0.1213], ["N", 0.6667, 0.6667, 0.1213], ["N", 0.8333, 1.0, 0.1213], ["N", 0.6667, 0.1667, 0.1213], ["N", 0.8333, 0.5, 0.1213], ["N", 0.0, 0.8333, 0.1213], ["N", 1.0, 0.3333, 0.1213], ["Ga", 0.1667, 0.6667, 0.162], ["Ga", 0.3333, 1.0, 0.162], ["Ga", 0.1667, 0.1667, 0.162], ["Ga", 0.3333, 0.5, 0.162], ["Ga", 0.5, 0.8333, 0.162], ["Ga", 0.5, 0.3333, 0.162], ["Ga", 0.6667, 0.6667, 0.162], ["Ga", 0.8333, 1.0, 0.162], ["Ga", 0.6667, 0.1667, 0.162], ["Ga", 0.8333, 0.5, 0.162], ["Ga", 0.0, 0.8333, 0.162], ["Ga", 1.0, 0.3333, 0.162], ["N", 0.0, 0.5, 0.1753], ["N", 0.1667, 0.8333, 0.1753], ["N", 0.0, 0.0, 0.1753], ["N", 0.1667, 0.3333, 0.1753], ["N", 0.3333, 0.6667, 0.1753], ["N", 0.3333, 0.1667, 0.1753], ["N", 0.5, 0.5, 0.1753], ["N", 0.6667, 0.8333, 0.1753], ["N", 0.5, 0.0, 0.1753], ["N", 0.6667, 0.3333, 0.1753], ["N", 0.8333, 0.6667, 0.1753], ["N", 0.8333, 0.1667, 0.1753], ["Ga", 0.0, 0.5, 0.2159], ["Ga", 0.1667, 0.8333, 0.2159], ["Ga", 0.0, 0.0, 0.2159], ["Ga", 0.1667, 0.3333, 0.2159], ["Ga", 0.3333, 0.6667, 0.2159], ["Ga", 0.3333, 0.1667, 0.2159], ["Ga", 0.5, 0.5, 0.2159], ["Ga", 0.6667, 0.8333, 0.2159], ["Ga", 0.5, 0.0, 0.2159], ["Ga", 0.6667, 0.3333, 0.2159], ["Ga", 0.8333, 0.6667, 0.2159], ["Ga", 0.8333, 0.1667, 0.2159], ["N", 0.1667, 0.6667, 0.2293], ["N", 0.3333, 1.0, 0.2293], ["N", 0.1667, 0.1667, 0.2293], ["N", 0.3333, 0.5, 0.2293], ["N", 0.5, 0.8333, 0.2293], ["N", 0.5, 0.3333, 0.2293], ["N", 0.6667, 0.6667, 0.2293], ["N", 0.8333, 1.0, 0.2293], ["N", 0.6667, 0.1667, 0.2293], ["N", 0.8333, 0.5, 0.2293], ["N", 0.0, 0.8333, 0.2293], ["N", 1.0, 0.3333, 0.2293], ["H", 0.3333, 1.0, 0.2505], ["H", 0.1667, 0.1667, 0.2505], ["H", 0.3333, 0.5, 0.2505], ["H", 0.5, 0.8333, 0.2505], ["H", 0.6667, 0.6667, 0.2505], ["H", 0.6667, 0.1667, 0.2505], ["H", 0.8333, 0.5, 0.2505], ["H", 0.0, 0.8333, 0.2505], ["H", 1.0, 0.3333, 0.2505], ["O", 0.3361, 0.4325, 0.7274], ["P", 0.6789, 0.7979, 0.653], ["Ga", 0.2014, 0.3311, 0.6984], ["O", 0.1596, 0.3626, 0.6187], ["Ga", 0.437, 0.8363, 0.6414], ["Ga", 0.9012, 0.1752, 0.8228], ["O", 0.9892, 0.8747, 0.797], ["O", 0.0738, 0.9702, 0.7508], ["O", 0.2078, 0.6496, 0.8174], ["Ga", 0.1454, 0.6113, 0.9056], ["P", 0.1757, 0.153, 0.8438], ["O", 0.8748, 0.5557, 0.8293], ["O", 0.0505, 0.9929, 0.9601], ["O", 0.6652, 0.658, 0.6616], ["O", 0.8313, 0.46, 0.8894], ["O", 0.6365, 0.4672, 0.8495], ["O", 0.488, 0.1811, 0.7986], ["O", 0.4803, 0.3255, 0.6591], ["O", 0.5019, 0.9577, 0.9619], ["Ga", 0.3436, 0.8144, 0.9484], ["Ga", 0.0348, 0.8081, 0.9427], ["O", 0.5733, 0.8095, 0.7363], ["P", 0.5266, 0.9086, 0.7517], ["Ga", 0.5211, 0.4939, 0.6737], ["O", 0.6161, 0.8096, 0.8882], ["O", 0.7341, 0.81, 0.7727], ["O", 0.2067, 0.8289, 0.6186], ["O", 0.1865, 0.8551, 0.7753], ["P", 0.887, 0.328, 0.7655], ["O", 0.9176, 0.2484, 0.7867], ["P", 0.6702, 0.7474, 0.7449], ["O", 0.4646, 0.946, 0.7261], ["O", 0.2657, 0.1217, 0.8225], ["O", 0.0973, 0.1107, 0.909], ["Ga", 0.5996, 0.3398, 0.779], ["O", 0.4065, 0.8034, 0.7711], ["P", 0.1749, 0.8382, 0.6489], ["O", 0.9053, 0.3006, 0.8461], ["O", 0.6894, 0.6328, 0.905], ["O", 0.2007, 0.4812, 0.9103], ["Ga", 0.0036, 0.995, 0.6647], ["O", 0.8922, 0.4601, 0.7116], ["O", 0.0801, 0.3998, 0.703], ["O", 0.3282, 0.3483, 0.9207], ["Ga", 0.3239, 0.4983, 0.635], ["O", 0.8751, 0.6707, 0.9617], ["O", 0.4787, 0.1783, 0.8508], ["Ga", 0.2967, 0.8134, 0.7976], ["O", 0.041, 0.8611, 0.9054], ["O", 0.4683, 0.4905, 0.6198], ["O", 0.6686, 0.5014, 0.7983], ["O", 0.1555, 0.7041, 0.7156], ["O", 0.263, 0.0222, 0.715], ["O", 0.0137, 0.9362, 0.7006], ["O", 0.0213, 0.626, 0.928], ["P", 0.0447, 0.8445, 0.771], ["P", 0.1291, 0.0277, 0.7205], ["O", 0.9132, 0.3983, 0.9682], ["Ga", 0.8571, 0.4969, 0.946], ["O", 0.76, 0.707, 0.8295], ["O", 0.2712, 0.2679, 0.8632], ["O", 0.665, 0.3827, 0.9584], ["O", 0.8326, 0.4589, 0.6563], ["Ga", 0.4759, 0.1447, 0.8889], ["Ga", 0.6779, 0.4775, 0.8867], ["O", 0.0073, 0.5253, 0.6188], ["O", 0.1666, 0.3223, 0.9625], ["O", 0.6411, 0.346, 0.6182], ["Ga", 0.4767, 0.8582, 0.8873], ["P", 0.7373, 0.5596, 0.8267], ["O", 0.3459, 0.1846, 0.9597], ["O", 0.8373, 0.2393, 0.685], ["O", 0.079, 0.1907, 0.6697], ["Ga", 0.8154, 0.8607, 0.807], ["O", 0.6825, 0.8089, 0.621], ["Ga", 0.0077, 0.6027, 0.7366], ["O", 0.4723, 0.5501, 0.8791], ["Ga", 0.1842, 0.1823, 0.9437], ["Ga", 0.3222, 0.496, 0.9427], ["O", 0.5775, 0.1717, 0.6547], ["Ga", 0.7677, 0.2654, 0.6523], ["P", 0.9247, 0.342, 0.7079], ["O", 0.2856, 0.05, 0.8977], ["O", 0.315, 0.7807, 0.9112], ["P", 0.1332, 0.0097, 0.8949], ["O", 0.3888, 0.1539, 0.62], ["O", 0.1952, 0.8391, 0.9623], ["O", 0.3355, 0.6644, 0.6222], ["O", 0.3582, 0.9548, 0.8235], ["O", 0.7494, 0.3271, 0.7676], ["O", 0.5543, 0.5883, 0.7531], ["O", 0.8683, 0.6525, 0.6215], ["Ga", 0.293, 0.874, 0.7124], ["O", 0.1093, 0.605, 0.8662], ["O", 0.4751, 0.3376, 0.7536], ["P", 0.9301, 0.5765, 0.6374], ["O", 0.008, 0.4796, 0.7631], ["O", 0.9465, 0.7053, 0.7569], ["O", 0.3703, 0.7528, 0.8571], ["O", 0.7924, 0.9911, 0.8228], ["O", 0.8121, 0.9182, 0.6648], ["O", 0.2389, 0.4874, 0.8503], ["P", 0.5672, 0.6628, 0.9001], ["P", 0.2383, 0.623, 0.8473], ["O", 0.1613, 0.1769, 0.7213], ["O", 0.5538, 0.0404, 0.8919], ["O", 0.0755, 0.1731, 0.8268], ["O", 0.3372, 0.4647, 0.6721], ["O", 0.3028, 0.6382, 0.9636], ["O", 0.0989, 0.0125, 0.8624], ["O", 0.471, 0.4808, 0.9635], ["O", 0.0448, 0.6917, 0.6577], ["O", 0.1434, 0.9521, 0.6545], ["O", 0.8819, 0.2548, 0.736], ["O", 0.4878, 0.6549, 0.9266], ["O", 0.0024, 0.0468, 0.623], ["Ga", 0.0157, 0.2116, 0.6362], ["O", 0.3029, 0.8545, 0.6659], ["P", 0.4052, 0.1096, 0.8243], ["P", 0.4773, 0.4516, 0.735], ["Ga", 0.9101, 0.4551, 0.8565], ["O", 0.8536, 0.2124, 0.6247], ["O", 0.7554, 0.752, 0.7215], ["O", 0.5472, 0.317, 0.9059], ["P", 0.5175, 0.2494, 0.6378], ["Ga", 0.2874, 0.418, 0.8845], ["O", 0.551, 0.8051, 0.6642], ["Ga", 0.488, 0.3484, 0.9411], ["O", 0.5623, 0.4647, 0.7089], ["O", 0.6394, 0.0308, 0.7654], ["O", 0.5321, 0.9771, 0.6184]]}, "structure_after_r2scan": {"lattice_angstrom": [[9.567, 5.524, 0.0], [-9.567, 5.524, 0.0], [0.0, 0.0, 48.107]], "sites_fractional": [["Ga", 0.0014, 0.5001, 0.5808], ["Ga", 0.1676, 0.8337, 0.5809], ["Ga", 0.9995, 0.0023, 0.5858], ["Ga", 0.1679, 0.3347, 0.5809], ["Ga", 0.3332, 0.6662, 0.5828], ["Ga", 0.3406, 0.1672, 0.5837], ["Ga", 0.4979, 0.4995, 0.5838], ["Ga", 0.6655, 0.8309, 0.5844], ["Ga", 0.4996, 0.994, 0.5832], ["Ga", 0.6624, 0.3344, 0.5808], ["Ga", 0.8339, 0.6629, 0.5841], ["Ga", 0.8287, 0.1685, 0.5856], ["N", 0.1679, 0.667, 0.5689], ["N", 0.3354, 0.9996, 0.5694], ["N", 0.1702, 0.1655, 0.5711], ["N", 0.3322, 0.5011, 0.5689], ["N", 0.5006, 0.8273, 0.569], ["N", 0.4972, 0.3345, 0.5686], ["N", 0.6692, 0.6648, 0.5707], ["N", 0.8319, 0.0026, 0.5718], ["N", 0.6656, 0.167, 0.5705], ["N", 0.8331, 0.4988, 0.5691], ["N", 0.9983, 0.8349, 0.5713], ["N", 0.9963, 0.3299, 0.5697], ["Ga", 0.1678, 0.6668, 0.5287], ["Ga", 0.3345, 0.0007, 0.5292], ["Ga", 0.1675, 0.1659, 0.5299], ["Ga", 0.3339, 0.5008, 0.529], ["Ga", 0.5003, 0.8321, 0.5291], ["Ga", 0.4989, 0.3337, 0.5288], ["Ga", 0.6668, 0.6662, 0.53], ["Ga", 0.8329, 0.0006, 0.5304], ["Ga", 0.6671, 0.1664, 0.5296], ["Ga", 0.8331, 0.5003, 0.5289], ["Ga", 0.999, 0.8339, 0.5299], ["Ga", 0.9987, 0.3321, 0.5292], ["N", 0.0, 0.5, 0.5159], ["N", 0.1667, 0.8333, 0.5159], ["N", 0.0, 0.0, 0.5159], ["N", 0.1667, 0.3333, 0.5159], ["N", 0.3333, 0.6667, 0.5159], ["N", 0.3333, 0.1667, 0.5159], ["N", 0.5, 0.5, 0.5159], ["N", 0.6667, 0.8333, 0.5159], ["N", 0.5, 0.0, 0.5159], ["N", 0.6667, 0.3333, 0.5159], ["N", 0.8333, 0.6667, 0.5159], ["N", 0.8333, 0.1667, 0.5159], ["Ga", 0.0, 0.5, 0.4753], ["Ga", 0.1667, 0.8333, 0.4753], ["Ga", 0.0, 0.0, 0.4753], ["Ga", 0.1667, 0.3333, 0.4753], ["Ga", 0.3333, 0.6667, 0.4753], ["Ga", 0.3333, 0.1667, 0.4753], ["Ga", 0.5, 0.5, 0.4753], ["Ga", 0.6667, 0.8333, 0.4753], ["Ga", 0.5, 0.0, 0.4753], ["Ga", 0.6667, 0.3333, 0.4753], ["Ga", 0.8333, 0.6667, 0.4753], ["Ga", 0.8333, 0.1667, 0.4753], ["N", 0.1667, 0.6667, 0.462], ["N", 0.3333, 1.0, 0.462], ["N", 0.1667, 0.1667, 0.462], ["N", 0.3333, 0.5, 0.462], ["N", 0.5, 0.8333, 0.462], ["N", 0.5, 0.3333, 0.462], ["N", 0.6667, 0.6667, 0.462], ["N", 0.8333, 1.0, 0.462], ["N", 0.6667, 0.1667, 0.462], ["N", 0.8333, 0.5, 0.462], ["N", 0.0, 0.8333, 0.462], ["N", 1.0, 0.3333, 0.462], ["Ga", 0.1667, 0.6667, 0.4213], ["Ga", 0.3333, 1.0, 0.4213], ["Ga", 0.1667, 0.1667, 0.4213], ["Ga", 0.3333, 0.5, 0.4213], ["Ga", 0.5, 0.8333, 0.4213], ["Ga", 0.5, 0.3333, 0.4213], ["Ga", 0.6667, 0.6667, 0.4213], ["Ga", 0.8333, 1.0, 0.4213], ["Ga", 0.6667, 0.1667, 0.4213], ["Ga", 0.8333, 0.5, 0.4213], ["Ga", 0.0, 0.8333, 0.4213], ["Ga", 1.0, 0.3333, 0.4213], ["N", 0.0, 0.5, 0.408], ["N", 0.1667, 0.8333, 0.408], ["N", 0.0, 0.0, 0.408], ["N", 0.1667, 0.3333, 0.408], ["N", 0.3333, 0.6667, 0.408], ["N", 0.3333, 0.1667, 0.408], ["N", 0.5, 0.5, 0.408], ["N", 0.6667, 0.8333, 0.408], ["N", 0.5, 0.0, 0.408], ["N", 0.6667, 0.3333, 0.408], ["N", 0.8333, 0.6667, 0.408], ["N", 0.8333, 0.1667, 0.408], ["Ga", 0.0, 0.5, 0.3673], ["Ga", 0.1667, 0.8333, 0.3673], ["Ga", 0.0, 0.0, 0.3673], ["Ga", 0.1667, 0.3333, 0.3673], ["Ga", 0.3333, 0.6667, 0.3673], ["Ga", 0.3333, 0.1667, 0.3673], ["Ga", 0.5, 0.5, 0.3673], ["Ga", 0.6667, 0.8333, 0.3673], ["Ga", 0.5, 0.0, 0.3673], ["Ga", 0.6667, 0.3333, 0.3673], ["Ga", 0.8333, 0.6667, 0.3673], ["Ga", 0.8333, 0.1667, 0.3673], ["N", 0.1667, 0.6667, 0.354], ["N", 0.3333, 1.0, 0.354], ["N", 0.1667, 0.1667, 0.354], ["N", 0.3333, 0.5, 0.354], ["N", 0.5, 0.8333, 0.354], ["N", 0.5, 0.3333, 0.354], ["N", 0.6667, 0.6667, 0.354], ["N", 0.8333, 1.0, 0.354], ["N", 0.6667, 0.1667, 0.354], ["N", 0.8333, 0.5, 0.354], ["N", 0.0, 0.8333, 0.354], ["N", 1.0, 0.3333, 0.354], ["H", 0.3333, 1.0, 0.3328], ["H", 0.1667, 0.1667, 0.3328], ["H", 0.3333, 0.5, 0.3328], ["H", 0.5, 0.8333, 0.3328], ["H", 0.6667, 0.6667, 0.3328], ["H", 0.6667, 0.1667, 0.3328], ["H", 0.8333, 0.5, 0.3328], ["H", 0.0, 0.8333, 0.3328], ["H", 1.0, 0.3333, 0.3328], ["Ga", 0.9926, 0.4932, 0.9988], ["Ga", 0.1688, 0.8346, 0.0008], ["Ga", 0.0079, 0.9988, 0.9978], ["Ga", 0.1674, 0.3306, 0.0012], ["Ga", 0.3265, 0.6588, 0.0016], ["Ga", 0.3353, 0.167, 0.9992], ["Ga", 0.4969, 0.4966, 0.0007], ["Ga", 0.6642, 0.8334, 0.0052], ["Ga", 0.4993, 0.9985, 0.9986], ["Ga", 0.6723, 0.3431, 0.9959], ["Ga", 0.8373, 0.6669, 0.9989], ["Ga", 0.837, 0.1784, 0.0024], ["N", 0.1599, 0.6623, 0.0133], ["N", 0.3362, 0.0017, 0.0135], ["N", 0.1675, 0.1639, 0.0137], ["N", 0.3321, 0.4977, 0.0148], ["N", 0.4968, 0.8297, 0.0141], ["N", 0.5029, 0.3324, 0.0131], ["N", 0.6687, 0.6679, 0.0123], ["N", 0.8359, 0.0042, 0.0104], ["N", 0.6662, 0.1702, 0.0111], ["N", 0.8311, 0.5017, 0.0139], ["N", 0.0004, 0.8333, 0.0135], ["N", 0.0036, 0.3342, 0.0146], ["Ga", 0.1645, 0.6656, 0.0537], ["Ga", 0.3336, 0.0009, 0.0537], ["Ga", 0.1675, 0.1664, 0.0537], ["Ga", 0.3331, 0.4995, 0.0545], ["Ga", 0.498, 0.8329, 0.0546], ["Ga", 0.5007, 0.3324, 0.0532], ["Ga", 0.6673, 0.6649, 0.0539], ["Ga", 0.8359, 0.0018, 0.0539], ["Ga", 0.6654, 0.1681, 0.0531], ["Ga", 0.8325, 0.4998, 0.0535], ["Ga", 0.0, 0.833, 0.0536], ["Ga", 0.0017, 0.3349, 0.0546], ["N", 0.0, 0.5, 0.0673], ["N", 0.1667, 0.8333, 0.0673], ["N", 0.0, 0.0, 0.0673], ["N", 0.1667, 0.3333, 0.0673], ["N", 0.3333, 0.6667, 0.0673], ["N", 0.3333, 0.1667, 0.0673], ["N", 0.5, 0.5, 0.0673], ["N", 0.6667, 0.8333, 0.0673], ["N", 0.5, 0.0, 0.0673], ["N", 0.6667, 0.3333, 0.0673], ["N", 0.8333, 0.6667, 0.0673], ["N", 0.8333, 0.1667, 0.0673], ["Ga", 0.0, 0.5, 0.108], ["Ga", 0.1667, 0.8333, 0.108], ["Ga", 0.0, 0.0, 0.108], ["Ga", 0.1667, 0.3333, 0.108], ["Ga", 0.3333, 0.6667, 0.108], ["Ga", 0.3333, 0.1667, 0.108], ["Ga", 0.5, 0.5, 0.108], ["Ga", 0.6667, 0.8333, 0.108], ["Ga", 0.5, 0.0, 0.108], ["Ga", 0.6667, 0.3333, 0.108], ["Ga", 0.8333, 0.6667, 0.108], ["Ga", 0.8333, 0.1667, 0.108], ["N", 0.1667, 0.6667, 0.1213], ["N", 0.3333, 1.0, 0.1213], ["N", 0.1667, 0.1667, 0.1213], ["N", 0.3333, 0.5, 0.1213], ["N", 0.5, 0.8333, 0.1213], ["N", 0.5, 0.3333, 0.1213], ["N", 0.6667, 0.6667, 0.1213], ["N", 0.8333, 1.0, 0.1213], ["N", 0.6667, 0.1667, 0.1213], ["N", 0.8333, 0.5, 0.1213], ["N", 0.0, 0.8333, 0.1213], ["N", 1.0, 0.3333, 0.1213], ["Ga", 0.1667, 0.6667, 0.162], ["Ga", 0.3333, 1.0, 0.162], ["Ga", 0.1667, 0.1667, 0.162], ["Ga", 0.3333, 0.5, 0.162], ["Ga", 0.5, 0.8333, 0.162], ["Ga", 0.5, 0.3333, 0.162], ["Ga", 0.6667, 0.6667, 0.162], ["Ga", 0.8333, 1.0, 0.162], ["Ga", 0.6667, 0.1667, 0.162], ["Ga", 0.8333, 0.5, 0.162], ["Ga", 0.0, 0.8333, 0.162], ["Ga", 1.0, 0.3333, 0.162], ["N", 0.0, 0.5, 0.1753], ["N", 0.1667, 0.8333, 0.1753], ["N", 0.0, 0.0, 0.1753], ["N", 0.1667, 0.3333, 0.1753], ["N", 0.3333, 0.6667, 0.1753], ["N", 0.3333, 0.1667, 0.1753], ["N", 0.5, 0.5, 0.1753], ["N", 0.6667, 0.8333, 0.1753], ["N", 0.5, 0.0, 0.1753], ["N", 0.6667, 0.3333, 0.1753], ["N", 0.8333, 0.6667, 0.1753], ["N", 0.8333, 0.1667, 0.1753], ["Ga", 0.0, 0.5, 0.2159], ["Ga", 0.1667, 0.8333, 0.2159], ["Ga", 0.0, 0.0, 0.2159], ["Ga", 0.1667, 0.3333, 0.2159], ["Ga", 0.3333, 0.6667, 0.2159], ["Ga", 0.3333, 0.1667, 0.2159], ["Ga", 0.5, 0.5, 0.2159], ["Ga", 0.6667, 0.8333, 0.2159], ["Ga", 0.5, 0.0, 0.2159], ["Ga", 0.6667, 0.3333, 0.2159], ["Ga", 0.8333, 0.6667, 0.2159], ["Ga", 0.8333, 0.1667, 0.2159], ["N", 0.1667, 0.6667, 0.2293], ["N", 0.3333, 1.0, 0.2293], ["N", 0.1667, 0.1667, 0.2293], ["N", 0.3333, 0.5, 0.2293], ["N", 0.5, 0.8333, 0.2293], ["N", 0.5, 0.3333, 0.2293], ["N", 0.6667, 0.6667, 0.2293], ["N", 0.8333, 1.0, 0.2293], ["N", 0.6667, 0.1667, 0.2293], ["N", 0.8333, 0.5, 0.2293], ["N", 0.0, 0.8333, 0.2293], ["N", 1.0, 0.3333, 0.2293], ["H", 0.3333, 1.0, 0.2505], ["H", 0.1667, 0.1667, 0.2505], ["H", 0.3333, 0.5, 0.2505], ["H", 0.5, 0.8333, 0.2505], ["H", 0.6667, 0.6667, 0.2505], ["H", 0.6667, 0.1667, 0.2505], ["H", 0.8333, 0.5, 0.2505], ["H", 0.0, 0.8333, 0.2505], ["H", 1.0, 0.3333, 0.2505], ["O", 0.32, 0.402, 0.7278], ["P", 0.6801, 0.7915, 0.6532], ["Ga", 0.1866, 0.3157, 0.6993], ["O", 0.1581, 0.3538, 0.6193], ["Ga", 0.437, 0.8314, 0.6417], ["Ga", 0.8745, 0.1665, 0.8279], ["O", 0.9604, 0.8496, 0.8015], ["O", 0.024, 0.9526, 0.7551], ["O", 0.1646, 0.6324, 0.8212], ["Ga", 0.1457, 0.6142, 0.9087], ["P", 0.1559, 0.154, 0.8457], ["O", 0.862, 0.5485, 0.8376], ["O", 0.0426, 0.993, 0.9607], ["O", 0.6645, 0.652, 0.6627], ["O", 0.8109, 0.4544, 0.8991], ["O", 0.6186, 0.4462, 0.8539], ["O", 0.4591, 0.1689, 0.7995], ["O", 0.4911, 0.3243, 0.6613], ["O", 0.4975, 0.9619, 0.9623], ["Ga", 0.3388, 0.819, 0.9492], ["Ga", 0.0256, 0.8051, 0.9432], ["O", 0.5571, 0.8264, 0.7458], ["P", 0.5124, 0.9128, 0.7658], ["Ga", 0.5158, 0.4893, 0.6746], ["O", 0.6019, 0.8065, 0.8876], ["O", 0.6869, 0.7772, 0.7823], ["O", 0.1923, 0.8286, 0.6185], ["O", 0.1648, 0.8548, 0.7765], ["P", 0.8731, 0.321, 0.7694], ["O", 0.9002, 0.2444, 0.7919], ["P", 0.6418, 0.7474, 0.7522], ["O", 0.45, 0.9747, 0.7448], ["O", 0.2412, 0.1252, 0.8228], ["O", 0.0804, 0.1102, 0.91], ["Ga", 0.588, 0.3317, 0.7822], ["O", 0.384, 0.7925, 0.7815], ["P", 0.1762, 0.8326, 0.6497], ["O", 0.8656, 0.2817, 0.8529], ["O", 0.6751, 0.632, 0.9058], ["O", 0.1907, 0.4779, 0.9123], ["Ga", 0.0038, 0.9833, 0.6669], ["O", 0.8884, 0.4553, 0.7146], ["O", 0.0706, 0.3901, 0.7051], ["O", 0.3174, 0.3452, 0.9218], ["Ga", 0.3204, 0.4924, 0.6356], ["O", 0.8643, 0.6675, 0.9611], ["O", 0.4503, 0.1745, 0.8518], ["Ga", 0.2581, 0.8004, 0.8036], ["O", 0.0159, 0.8571, 0.9062], ["O", 0.4643, 0.4827, 0.6205], ["O", 0.6652, 0.4894, 0.8032], ["O", 0.1596, 0.717, 0.7246], ["O", 0.2387, 0.0301, 0.7265], ["O", 0.0023, 0.9211, 0.7033], ["O", 0.0237, 0.6324, 0.93], ["P", 0.0102, 0.8297, 0.7739], ["P", 0.0947, 0.0194, 0.7257], ["O", 0.9027, 0.3985, 0.9672], ["Ga", 0.8457, 0.488, 0.9418], ["O", 0.7386, 0.6899, 0.8359], ["O", 0.257, 0.2635, 0.8653], ["O", 0.6553, 0.3809, 0.9583], ["O", 0.8376, 0.4511, 0.6572], ["Ga", 0.4503, 0.1348, 0.8893], ["Ga", 0.6544, 0.4685, 0.8908], ["O", 0.0083, 0.5189, 0.619], ["O", 0.1591, 0.3219, 0.9634], ["O", 0.6427, 0.35, 0.6185], ["Ga", 0.4635, 0.8553, 0.8866], ["P", 0.723, 0.5459, 0.8322], ["O", 0.3343, 0.1814, 0.9608], ["O", 0.8241, 0.2298, 0.6888], ["O", 0.0777, 0.1797, 0.6706], ["Ga", 0.7906, 0.8445, 0.8139], ["O", 0.6868, 0.8007, 0.6212], ["Ga", 0.9986, 0.5944, 0.7399], ["O", 0.4572, 0.5463, 0.8796], ["Ga", 0.1728, 0.1802, 0.9443], ["Ga", 0.3146, 0.4949, 0.9437], ["O", 0.5812, 0.1673, 0.6535], ["Ga", 0.7714, 0.2579, 0.6541], ["P", 0.9165, 0.3338, 0.7111], ["O", 0.2623, 0.0405, 0.8997], ["O", 0.3109, 0.7839, 0.9121], ["P", 0.1114, 0.0053, 0.896], ["O", 0.391, 0.1575, 0.6209], ["O", 0.1907, 0.8449, 0.9626], ["O", 0.336, 0.6591, 0.6221], ["O", 0.3165, 0.9478, 0.8272], ["O", 0.7311, 0.3116, 0.7695], ["O", 0.5161, 0.5871, 0.7538], ["O", 0.8678, 0.6437, 0.6221], ["Ga", 0.2666, 0.8868, 0.7374], ["O", 0.0868, 0.5914, 0.8708], ["O", 0.4813, 0.3473, 0.7553], ["P", 0.9323, 0.5699, 0.6381], ["O", 0.9915, 0.4736, 0.7678], ["O", 0.9236, 0.6892, 0.7598], ["O", 0.3438, 0.7412, 0.858], ["O", 0.7833, 0.9811, 0.8308], ["O", 0.8137, 0.9121, 0.6651], ["O", 0.2137, 0.4754, 0.8526], ["P", 0.553, 0.6612, 0.9002], ["P", 0.2095, 0.6088, 0.85], ["O", 0.1062, 0.1604, 0.725], ["O", 0.5361, 0.0369, 0.8906], ["O", 0.0569, 0.1822, 0.8305], ["O", 0.3294, 0.4532, 0.6726], ["O", 0.2971, 0.6407, 0.964], ["O", 0.0803, 0.0104, 0.8634], ["O", 0.4643, 0.4811, 0.9639], ["O", 0.0454, 0.6841, 0.6584], ["O", 0.1459, 0.9446, 0.6586], ["O", 0.8767, 0.2506, 0.7399], ["O", 0.4758, 0.6553, 0.9268], ["O", 0.0067, 0.0371, 0.6233], ["Ga", 0.0174, 0.199, 0.6364], ["O", 0.3046, 0.8434, 0.6637], ["P", 0.3753, 0.105, 0.8255], ["P", 0.4689, 0.4506, 0.7361], ["Ga", 0.89, 0.4432, 0.8646], ["O", 0.8551, 0.2039, 0.6261], ["O", 0.7407, 0.7705, 0.7301], ["O", 0.5248, 0.3037, 0.9075], ["P", 0.5225, 0.2508, 0.6384], ["Ga", 0.2737, 0.4128, 0.8863], ["O", 0.5527, 0.7996, 0.6639], ["Ga", 0.476, 0.3422, 0.9428], ["O", 0.5626, 0.4805, 0.7108], ["O", 0.6247, 0.0167, 0.7831], ["O", 0.5366, 0.969, 0.6181]]}, "definitions": "The barrier for holes is the channel's valence edge less the insulator's, and that for electrons is the insulator's conduction edge less the channel's. By our own rule, the glass's valence edge passes over one filled level for every 20 anions, which in oxides usually puts it 0.2 to 0.7 eV under the highest, and with nitrogen can put it further. Its conduction edge passes over up to as many empty levels that are spread over fewer than ten atoms.", "run_times": ["r²SCAN and HSE06 on the channel's crystal (4 atoms): 11 s on 16 vCPUs (Intel Xeon).", "melt, quench and vibrations of the glass with PET-MAD, 6 runs (116 atoms): 2,805 to 2,894 s each on 4 vCPUs (AMD EPYC).", "r²SCAN relaxation of the glass in the DFT code, 6 runs (116 atoms): 297 to 916 s each on 16 vCPUs (AMD EPYC, Intel Xeon).", "levels of the glass in the DFT code, once with HSE06 and twice with dielectric-dependent PBE0, 6 runs (116 atoms): 390 to 702 s each on 16 vCPUs (AMD EPYC, Intel Xeon).", "melt and quench of the insulator on the channel with PET-MAD, 10 runs (299 atoms): 744 to 16,511 s each on 16 vCPUs (AMD EPYC, Intel Xeon).", "r²SCAN relaxation of the stack in the DFT code, 10 runs (389 atoms): 490 to 1,019 s each on 16 vCPUs (AMD EPYC, Intel Xeon)."]}